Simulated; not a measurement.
{"property": "core-level binding energies and their shifts (XPS)", "surface": "bare NiSi(010), in the setting Pnma, whose b is the shortest axis", "species": "Mo(CO)6 (hexacarbonylmolybdenum), adsorbed whole. 1 of its C is bonded to 1 Ni of the surface; 2 of its O are each bonded to 1 Si of the surface; 1 of its C is bonded to 1 Ni and 1 Si of the surface; its Mo is bonded to 1 Ni of the surface. Within the slab 4 Ni–Si bonds opened.", "structure_from": "r²SCAN+rVV10 in our DFT code relaxed it, after a search with a learned potential. It's the lowest structure found in which the adsorbate stays whole, but the search also met a lower product of a reaction. In that functional it lies at -1.80 eV from the clean slab and the free adsorbate.", "series": ["Core levels after adsorption of the metal carbonyls on bare NiSi(010), in the setting Pnma, whose b is the shortest axis, changing the metal", "Core levels after adsorption of compounds of Mo on bare NiSi(010), in the setting Pnma, whose b is the shortest axis, changing the ligands", "Core levels after adsorption of Mo(CO)6 on bare silicides and aluminides, changing the compound"], "slab": "The slab was cut from the bulk crystal, with 5 atomic layers. The lowest 2 are held at the bulk's places. Here its cell has 40 Ni, 40 Si, Mo, 6 C and 6 O in all, on 1.13 nm², which makes 0.89 of the added species per nm². This five-layer slab takes a (1×2) distortion of up to 0.5 Å, which is calculated and not a measured one, and an adsorbate can change it. The clean face is metastable, as a rearranged form of a slab of 80 atoms lies about 0.1 eV lower in r²SCAN+rVV10.", "definition": "A binding energy is the energy that takes one electron out of that atom's core shell, with the other electrons relaxed and the nuclei held, as in the main line of an X-ray photoelectron spectrum (XPS). It counts from the Fermi level. For a shift from a gas, the clean face's work function is added. A shift is this line less the other, so that a positive one is a higher binding energy. Its initial-state part is the change in the depth of the shell's Kohn–Sham level without a hole, and its final-state part is the rest, which is negative where the hole is better screened. Satellites, multiplets and vibrations are left out.", "method": "Plane-wave PAW DFT in VASP 6.6.1, in r²SCAN, RPBE and PBEsol, all on that one structure, with a cutoff of 450 eV, real-space projectors, Gaussian smearing of 0.15 eV, a shifted 3×3 mesh, and the Coulomb kernel cut off across the vacuum. The PAW files are Ni, Si_GW, Mo_sv, C and O. Each energy is the difference of two self-consistent total energies, with and without the hole (ΔSCF). The hole is spherical and has no spin, and the rest of the core is frozen. The runs have no spin. The electron goes to the Fermi level. Our own classical correction, for a charge and its mirror image with the calculated dipole, takes out the repulsion of the hole's periodic images. Charges are Bader's, from critic2, and count the hole's own. They're only a rough guide to a shift, since a hole makes its atom's basin swell, and the border between two atoms of one element moves easily. So a species' gain of Bader electrons overstates what the hole draws from the slab, most of all where its atom is bonded to the surface. A bond here is a distance within about 0.4 Å of the sum of two covalent radii.", "scale": "The calculation gives only differences, so each functional is made to match one measured line of each element, which no shift depends on: Mo 3d5/2 at 227.9 eV from the Fermi level in molybdenum (as given by the X-Ray Data Booklet); O 1s at 539.9 eV in H2O gas (as given by Ozaki et al., 2016); C 1s at 290.84 eV in CH4 gas (as given by Wang and Chong, 2025); Ni 2p3/2 at 852.8 eV from the Fermi level in NiAl (as given by Hsu et al., 1988); Si 2p3/2 at 107.1 eV in SiH4 gas (our estimate from the 107.3 eV that Ozaki et al., 2016 give for Si 2p, which we take for the doublet's centre).", "known_errors": "Our lab check was on faces of metals, clean and with atoms or small molecules. r²SCAN missed 19 measured shifts of the substrate's own top atoms by 0.07 eV on average, or 20% of their mean size (RPBE by 0.06 eV and PBEsol by 0.06 eV), and by 0.1 at most, and had the right sign in 15 of the 15 of 0.2 eV or more. It missed 34 binding energies by 0.20 eV on average, or 0.05% (RPBE by 0.26 eV and PBEsol by 0.27 eV), and by 0.7 at most. In a change of those from one species or surface to another it missed by 0.29 eV, or 23% of the changes' mean size. That met our own marks. It had no case like this one, with such a species on this sort of substrate, so these values' errors may be larger. A transition metal's own line in a compound is less sure: r²SCAN missed 6 measured shifts of Ti, Cr, Fe and Co between gases by 0.45 eV on average, or 18% (HSE06 by 0.30 eV). The scale of Mo and Ni is set in a metallic crystal, and carries over to other materials less well. On such scales r²SCAN's binding energies of gases were off from measurements by -0.1 to +0.1 eV for Sn, -1.2 to -0.3 eV for Ti, -1.1 to -0.3 eV for Cr, +0.3 to +0.4 eV for Fe and +0.2 to +0.9 eV for Co (at most 0.3%), and no other element was tested. A distance between such a line and another element's has that error too, and shifts between like compounds should be surer. On the molecules by which we chose the PAW files, r²SCAN's shifts differed on average from those of all-electron PySCF, whose whole core relaxes, by 0.17 eV for Mo (3%; 4 molecules; 0.04 eV in the final-state part alone), 0.03 eV for O (2%; 8 molecules; 0.05 eV in the final-state part alone), 0.05 eV for C (1%; 10 molecules; 0.03 eV in the final-state part alone), 0.08 eV for Ni (8%; 3 molecules; 0.23 eV in the final-state part alone) and 0.18 eV for Si (7%; 6 molecules; 0.11 eV in the final-state part alone). In tests on Al, Cu or Ru, a line moved by 0.02 eV on average and 0.07 at most with the holes twice as far apart, at the same coverage (6 holes, in PBEsol); by 0.01 eV on average and 0.02 at most with a finer k-mesh (6 holes, in PBEsol); by 0.04 eV on average and 0.14 at most with a cutoff of 600 eV and exact projectors (6 holes, in r²SCAN). At the top of a tall species the holes' distance moved one by 0.11 eV. No thicker slab of a metal was tested. No shift of a surface species from a free molecule was checked against measurements, and such a one also has the error of the face's vacuum level. The lines are for this coverage, and include the field of the species in the other cells. In three PBEsol tests outside metals, a quarter of the coverage moved a line by 0.14 to 0.37 eV, or 14 to 27% of the species' change to the vacuum level. A line also depends on its structure: bonds 0.02 Å shorter moved one molecule's Hf 4f by 0.22 eV.", "substrate": {"about": "Its own lines are of a hole in a supercell of 96 atoms of the bulk crystal, at the slab's calculated lattice. The scales' crystals have lattices of their own, so even a pure metal's line can differ a little from the one that sets its scale.", "binding_energy_eV": {"Ni 2p3/2": {"r²SCAN": 853.74, "RPBE": 853.68, "PBEsol": 853.66}, "Si 2p3/2": {"r²SCAN": 99.57, "RPBE": 99.68, "PBEsol": 99.77}}, "clean_face's_work_function_eV": {"r²SCAN": 4.72, "RPBE": 4.54, "PBEsol": 4.73}, "work_function_with_the_species_in_r²SCAN_eV": 5.01}, "lines": [{"line": "Mo 3d5/2", "atom": "Mo1", "which_is": "Mo in Mo(CO)6, bonded to 6 C, and to Ni of the surface", "atoms_like_it_with_itself": 1, "bond_lengths_ang": {"C": [2.02, 2.04, 2.05, 2.06, 2.13, 2.28], "surface Ni": [2.8]}, "height_over_the_clean_face's_outermost_heavy_atom_ang": 2.6, "binding_energy_eV": {"r²SCAN": 228.1, "RPBE": 228.11, "PBEsol": 228.07}, "shifts": [{"from": "free Mo(CO)6's Mo bonded to 6 C", "eV": {"r²SCAN": -2.03, "RPBE": -2.06, "PBEsol": -2.0}, "initial-state_part_in_r²SCAN_eV": 0.3, "final-state_part_in_r²SCAN_eV": -2.33}], "in_r²SCAN": {"bader_charge_without_and_with_the_hole_e": [1.4, 1.06], "species'_gain_of_bader_electrons_with_the_hole": 0.86, "correction_for_the_hole's_images_already_included_eV": -0.02}}, {"line": "O 1s", "atom": "O2", "which_is": "O in Mo(CO)6, bonded to C, and to Si of the surface", "atoms_like_it_with_itself": 1, "bond_lengths_ang": {"C": [1.36], "surface Si": [1.71]}, "height_over_the_clean_face's_outermost_heavy_atom_ang": 1.5, "binding_energy_eV": {"r²SCAN": 531.41, "RPBE": 531.4, "PBEsol": 531.57}, "shifts": [{"from": "free Mo(CO)6's O bonded to C", "eV": {"r²SCAN": -3.66, "RPBE": -3.63, "PBEsol": -3.5}, "initial-state_part_in_r²SCAN_eV": -1.2, "final-state_part_in_r²SCAN_eV": -2.46}], "in_r²SCAN": {"bader_charge_without_and_with_the_hole_e": [-1.37, -0.85], "species'_gain_of_bader_electrons_with_the_hole": 0.74, "correction_for_the_hole's_images_already_included_eV": 0.0}}, {"line": "O 1s", "atom": "O3", "which_is": "O in Mo(CO)6, bonded to C, and to Si of the surface", "atoms_like_it_with_itself": 1, "bond_lengths_ang": {"C": [1.26], "surface Si": [1.81]}, "height_over_the_clean_face's_outermost_heavy_atom_ang": 1.5, "binding_energy_eV": {"r²SCAN": 532.48, "RPBE": 532.41, "PBEsol": 532.56}, "shifts": [{"from": "free Mo(CO)6's O bonded to C", "eV": {"r²SCAN": -2.58, "RPBE": -2.62, "PBEsol": -2.51}, "initial-state_part_in_r²SCAN_eV": -0.17, "final-state_part_in_r²SCAN_eV": -2.41}], "in_r²SCAN": {"bader_charge_without_and_with_the_hole_e": [-1.38, -0.86], "species'_gain_of_bader_electrons_with_the_hole": 0.74, "correction_for_the_hole's_images_already_included_eV": 0.0}}, {"line": "C 1s", "atom": "C4", "which_is": "C in Mo(CO)6, bonded to O and Mo, and to Si and Ni of the surface", "atoms_like_it_with_itself": 1, "bond_lengths_ang": {"O": [1.36], "Mo": [2.28], "surface Si": [1.83], "surface Ni": [2.02]}, "height_over_the_clean_face's_outermost_heavy_atom_ang": 1.3, "binding_energy_eV": {"r²SCAN": 284.04, "RPBE": 284.11, "PBEsol": 284.34}, "shifts": [{"from": "free Mo(CO)6's C bonded to O and Mo", "eV": {"r²SCAN": -4.64, "RPBE": -4.41, "PBEsol": -4.33}, "initial-state_part_in_r²SCAN_eV": -0.98, "final-state_part_in_r²SCAN_eV": -3.66}], "in_r²SCAN": {"bader_charge_without_and_with_the_hole_e": [-0.45, -0.89], "species'_gain_of_bader_electrons_with_the_hole": 1.02, "correction_for_the_hole's_images_already_included_eV": 0.0}}, {"line": "C 1s", "atom": "C5", "which_is": "C in Mo(CO)6, bonded to O and Mo, and to Ni of the surface", "atoms_like_it_with_itself": 1, "bond_lengths_ang": {"O": [1.26], "Mo": [2.13], "surface Ni": [1.84]}, "height_over_the_clean_face's_outermost_heavy_atom_ang": 1.5, "binding_energy_eV": {"r²SCAN": 285.3, "RPBE": 285.25, "PBEsol": 285.48}, "shifts": [{"from": "free Mo(CO)6's C bonded to O and Mo", "eV": {"r²SCAN": -3.38, "RPBE": -3.27, "PBEsol": -3.19}, "initial-state_part_in_r²SCAN_eV": 0.22, "final-state_part_in_r²SCAN_eV": -3.6}], "in_r²SCAN": {"bader_charge_without_and_with_the_hole_e": [0.43, -0.24], "species'_gain_of_bader_electrons_with_the_hole": 1.11, "correction_for_the_hole's_images_already_included_eV": 0.0}}, {"line": "O 1s", "atom": "O6", "which_is": "O in Mo(CO)6, bonded to C", "atoms_like_it_with_itself": 4, "bond_lengths_ang": {"C": [1.14]}, "height_over_the_clean_face's_outermost_heavy_atom_ang": 3.3, "binding_energy_eV": {"r²SCAN": 532.72, "RPBE": 532.65, "PBEsol": 532.73}, "shifts": [{"from": "free Mo(CO)6's O bonded to C", "eV": {"r²SCAN": -2.34, "RPBE": -2.38, "PBEsol": -2.33}, "initial-state_part_in_r²SCAN_eV": -0.2, "final-state_part_in_r²SCAN_eV": -2.14}], "in_r²SCAN": {"bader_charge_without_and_with_the_hole_e": [-1.15, -0.73], "species'_gain_of_bader_electrons_with_the_hole": 0.8, "range_of_the_like_atoms'_initial-state_shifts_from_this_one_eV": [-0.11, 0.16], "correction_for_the_hole's_images_already_included_eV": -0.02}}, {"line": "C 1s", "atom": "C7", "which_is": "C in Mo(CO)6, bonded to O and Mo", "atoms_like_it_with_itself": 4, "bond_lengths_ang": {"O": [1.14], "Mo": [2.05]}, "height_over_the_clean_face's_outermost_heavy_atom_ang": 2.9, "binding_energy_eV": {"r²SCAN": 286.14, "RPBE": 285.96, "PBEsol": 286.18}, "shifts": [{"from": "free Mo(CO)6's C bonded to O and Mo", "eV": {"r²SCAN": -2.54, "RPBE": -2.56, "PBEsol": -2.49}, "initial-state_part_in_r²SCAN_eV": -0.1, "final-state_part_in_r²SCAN_eV": -2.44}], "in_r²SCAN": {"bader_charge_without_and_with_the_hole_e": [0.9, 0.26], "species'_gain_of_bader_electrons_with_the_hole": 0.9, "range_of_the_like_atoms'_initial-state_shifts_from_this_one_eV": [-0.08, 0.13], "correction_for_the_hole's_images_already_included_eV": -0.01}}, {"line": "Ni 2p3/2", "atom": "Ni8", "which_is": "surface Ni bonded to 4 Si, and to C and Mo of the species", "atoms_like_it_with_itself": 1, "bond_lengths_ang": {"Si": [2.26, 2.31, 2.32, 2.33], "species C": [2.02], "species Mo": [2.8]}, "height_over_the_clean_face's_outermost_heavy_atom_ang": 0.1, "binding_energy_eV": {"r²SCAN": 853.16, "RPBE": 853.12, "PBEsol": 853.12}, "shifts": [{"from": "the substrate's own line", "eV": {"r²SCAN": -0.58, "RPBE": -0.56, "PBEsol": -0.55}, "initial-state_part_in_r²SCAN_eV": -0.53, "final-state_part_in_r²SCAN_eV": -0.05}], "in_r²SCAN": {"bader_charge_without_and_with_the_hole_e": [-0.3, 0.03], "correction_for_the_hole's_images_already_included_eV": 0.0}}, {"line": "Si 2p3/2", "atom": "Si9", "which_is": "surface Si bonded to 4 Ni and Si, and to O of the species", "atoms_like_it_with_itself": 2, "bond_lengths_ang": {"Ni": [2.27, 2.28, 2.34, 2.43], "Si": [2.56], "species O": [1.71]}, "height_over_the_clean_face's_outermost_heavy_atom_ang": 0.1, "binding_energy_eV": {"r²SCAN": 99.83, "RPBE": 99.89, "PBEsol": 99.98}, "shifts": [{"from": "the substrate's own line", "eV": {"r²SCAN": 0.26, "RPBE": 0.21, "PBEsol": 0.21}, "initial-state_part_in_r²SCAN_eV": 0.12, "final-state_part_in_r²SCAN_eV": 0.14}], "in_r²SCAN": {"bader_charge_without_and_with_the_hole_e": [1.09, 0.41], "range_of_the_like_atoms'_initial-state_shifts_from_this_one_eV": [0.0, 0.13], "correction_for_the_hole's_images_already_included_eV": 0.0}}, {"line": "Ni 2p3/2", "atom": "Ni10", "which_is": "surface Ni bonded to 4 Si, and to C of the species", "atoms_like_it_with_itself": 1, "bond_lengths_ang": {"Si": [2.31, 2.35, 2.37, 2.38], "species C": [1.84]}, "height_over_the_clean_face's_outermost_heavy_atom_ang": 0.2, "binding_energy_eV": {"r²SCAN": 853.7, "RPBE": 853.64, "PBEsol": 853.63}, "shifts": [{"from": "the substrate's own line", "eV": {"r²SCAN": -0.04, "RPBE": -0.03, "PBEsol": -0.03}, "initial-state_part_in_r²SCAN_eV": -0.03, "final-state_part_in_r²SCAN_eV": -0.01}], "in_r²SCAN": {"bader_charge_without_and_with_the_hole_e": [-0.22, 0.05], "correction_for_the_hole's_images_already_included_eV": 0.0}}, {"line": "Si 2p3/2", "atom": "Si11", "which_is": "surface Si bonded to 4 Ni and Si, and to C of the species", "atoms_like_it_with_itself": 1, "bond_lengths_ang": {"Ni": [2.25, 2.33, 2.35, 2.41], "Si": [2.49], "species C": [1.83]}, "height_over_the_clean_face's_outermost_heavy_atom_ang": 0.0, "binding_energy_eV": {"r²SCAN": 99.23, "RPBE": 99.33, "PBEsol": 99.44}, "shifts": [{"from": "the substrate's own line", "eV": {"r²SCAN": -0.33, "RPBE": -0.35, "PBEsol": -0.33}, "initial-state_part_in_r²SCAN_eV": -0.36, "final-state_part_in_r²SCAN_eV": 0.03}], "in_r²SCAN": {"bader_charge_without_and_with_the_hole_e": [1.04, 0.16], "correction_for_the_hole's_images_already_included_eV": 0.0}}], "agreement_of_the_functionals": {"shifts_whose_sign_they_agree_on": 10, "shifts_whose_sign_they_disagree_on": 0, "other_shifts_within_0.1_eV_of_zero_in_one_or_more": 1, "their_mean_span": "0.10 eV, or 5% of the shifts' mean size"}, "clean_face's_top_atoms'_binding_energies_in_r²SCAN_eV": ["Si bonded to 4 Ni and Si, 0.0 Å deep: 98.99", "Ni bonded to 4 Si, 0.0 Å deep: 852.90", "Si bonded to 5 Ni, 0.0 Å deep: 99.49", "Ni bonded to 5 Si, 0.1 Å deep: 852.82", "Ni bonded to 6 Si, 1.4 Å deep: 853.49", "Si bonded to 6 Ni and Si, 1.7 Å deep: 99.35", "Ni bonded to 6 Si, 2.0 Å deep: 853.55"], "structure": {"about": "In Å, with z along the outward normal. The atoms with lines are numbered, and the rest of the species and the slab's nearest atoms follow.", "cell_ang": [[10.179, 0.0, 0.0], [0.0, 11.095, 0.0], [0.0, 0.0, 22.0]], "atoms": ["Mo1 0.00 0.00 0.00", "O2 -1.69 -2.69 -1.12", "O3 0.38 2.97 -1.06", "C4 -0.84 -1.65 -1.33", "C5 0.57 1.72 -1.11", "O6 -2.53 1.79 0.76", "C7 -1.66 1.15 0.37", "Ni8 -1.29 -0.07 -2.49", "Si9 -2.15 -3.61 -2.49", "Ni10 1.26 0.63 -2.42", "Si11 0.47 -1.58 -2.60", "C -0.92 -1.22 1.36", "O -1.47 -1.88 2.09", "C 1.71 -1.15 0.10", "O 2.66 -1.75 0.31", "C 0.92 1.02 1.48", "O 1.42 1.60 2.32", "Si 0.38 3.95 -2.58", "Ni 1.38 -2.91 -4.17", "Si -0.30 1.10 -4.15", "Ni -3.84 -5.12 -2.66", "Ni -1.34 -5.72 -2.75", "Si -2.26 2.02 -2.68", "Si 3.12 1.99 -2.59", "Si -2.83 -0.70 -4.10", "Ni -3.71 -2.90 -4.08", "Si 2.24 -0.71 -4.13", "Ni -1.19 -2.22 -4.24", "Si -0.34 -4.35 -4.14", "Ni 1.39 2.59 -4.18", "Ni 3.81 -0.13 -2.65", "Ni -3.92 0.57 -2.64", "Si 5.49 -1.58 -2.53", "Si 0.43 -1.67 -5.87", "Si 3.00 -3.69 -2.60", "Si -2.90 -6.36 -4.22", "Ni -1.27 -0.17 -5.86", "Si -2.15 -3.50 -5.86", "Ni 1.27 0.51 -5.84", "Ni -1.17 3.27 -4.18", "Ni 1.24 -5.07 -2.73"]}, "run_times": ["the ground state of a slab in VASP, in PBEsol and then RPBE and then r²SCAN (93 atoms): 1,984 s on 16 vCPUs (Intel Xeon).", "a core hole of a slab in VASP, in PBEsol and then RPBE and then r²SCAN, 11 runs (93 atoms): 1,226 to 2,722 s each on 16 vCPUs (AMD EPYC, Intel Xeon)."]}